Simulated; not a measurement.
{"property": "adsorption energy", "adsorbate": "SiMe3(OMe)", "adsorbate_name": "methoxytrimethylsilane", "adsorbate_formula": "C4H12OSi", "surface": "bare C54-TiSi₂(001)", "series": ["Adsorption of trimethylsilyl compounds, Me3SiX, on bare C54-TiSi₂(001), changing the group X", "Adsorption of SiMe3(OMe) on bare silicides and aluminides, changing the compound"], "definition": "The energy of the slab with one adsorbate, less those of the relaxed clean slab and the free adsorbate, so that a negative one means binding. It has no zero-point, thermal or spin–orbit term.", "method": "Plane-wave PAW DFT, with a dipole correction and Gaussian smearing of 0.2 eV, extrapolated to none. r²SCAN+rVV10 relaxed the slabs at a cutoff of 570 eV with a shifted 2×2 mesh, and their energies are single points with a Γ-centred 3×3 mesh. rev-vdW-DF2, vdW-DF2 and optB88-vdW each relaxed the lowest structure and its references again, with no search of its own (so a looser form may be lower in it) and with the slab scaled to its own lattice, at 510 eV (570 for vdW-DF2 and optB88-vdW). The free adsorbate is in a box, at Γ with 0.01 eV of smearing, relaxed from a conformer that the learned potential OrbMol chose. The DFT code's cutoffs are the middle of a smooth edge, and its single points have its search for lower electronic states. The slab's runs have no spin.", "slab": "The slab was cut from the bulk crystal, with 4 atomic layers. The lowest 2 are held at the bulk's places. Its cell has 32 Ti and 64 Si, and one adsorbate on one side, which is 0.64 per nm².", "search": "The learned potential PET-MAD with D3 and another learned potential proposed poses from 240 starts and 48 further moves. DFT took a few steps in 12 trials, and went on to relax 5. The search was for the whole molecule, and didn't look for its reactions, whose products may lie much lower. Starts were put in contact, so a barrier may lie between the gas and a structure here.", "known_errors": "This sort of face wasn't checked against measurements. On others r²SCAN+rVV10 mostly bound small adsorbates too strongly, with mean errors of 23% for atoms, radicals and CO on bare metals, 31% for other molecules there and 41% on bare conducting compounds. Against the RPA on its own structures, on Cu, Ru, Mo and TiN, r²SCAN+rVV10 bound molecules more strongly by 0.42 eV on average (44%, in 38 cases), and atoms and radicals by 0.45 eV (12%, in 17). rev-vdW-DF2 did so by 21% and 13%. In 70 random cases, two searches that were at least as thorough as this one differed by over 0.05 eV in five (by up to 1.2 eV, or about 50%), and in a sixth only one of them found a minimum with the molecule whole. So a lower structure is missed in a few per cent or more. In 25 cases, 1.3 to 2 times the area moved the energy by 0.02 eV on average (1%), and 0.19 at most. On ten metallic faces two more held layers moved CO's and O's energies by 0.06 eV on average (2%), and by 0.13 at most.", "notes": ["This four-layer slab takes a slight (2×1) distortion, which is calculated and not a measured one.", "The energies here count from a higher, metastable form."], "adsorption_energy_eV": {"r²SCAN+rVV10": -1.18, "rev-vdW-DF2": -1.11, "vdW-DF2": null, "optB88-vdW": null}, "why_null": {"vdW-DF2": "The slab doesn't keep its form in that functional, where atoms of the clean one moved by up to 1.4 Å.", "optB88-vdW": "The slab doesn't keep its form in that functional, where atoms of the clean one moved by up to 1.1 Å."}, "agreement": "The 2 functionals agree on the sign. They span 0.07 eV, or 6% of r²SCAN+rVV10's value.", "lower_product_from_another_start": {"about": "So in r²SCAN+rVV10 the whole adsorbate is at best metastable. The barrier to this wasn't calculated and may be high, and other products may lie lower.", "binding": "It is split into C3H9Si (bonded to the surface's Si and Ti) and CH3O (bonded to the surface's Ti). Within the adsorbate 1 Si–O bond opened.", "energy_from_the_same_zero_eV": {"r²SCAN+rVV10": -1.51, "rev-vdW-DF2": -1.54, "vdW-DF2": null, "optB88-vdW": null}, "why_null": {"vdW-DF2": "The slab doesn't keep its form in that functional, where atoms of the clean one moved by up to 1.4 Å.", "optB88-vdW": "The slab doesn't keep its form in that functional, where atoms of the clean one moved by up to 1.1 Å."}}, "in_r²SCAN+rVV10": {"geometry": {"about": "A bond here is a distance within 0.4 Å of the sum of two covalent radii, or 0.3 Å with H.", "binding": "Its O is bonded to 1 Ti of the surface. Within the slab 2 Si–Si and 2 Si–Ti bonds opened and 1 Si–Ti and 1 Si–Si bonds formed.", "bonds_to_the_surface": {"adsorbate O (which had bonds to 1 C and 1 Si) to surface Ti": {"ang": [2.16], "bond_index_ICOBI": [0.31]}}, "height_of_its_lowest_O_over_the_outermost_Si_and_Ti_ang": 2.31, "its_most_changed_bonds_free_and_adsorbed_ang": {"Si–O": [[1.653, 1.721]], "C–O": [[1.413, 1.456]], "Si–C": [[1.868, 1.856], [1.868, 1.864], [1.858, 1.856]]}, "angles_free_and_adsorbed_deg": {"at its bonded O": [[122.8], [113.3]]}, "largest_move_in_the_slab_but_for_H_ang": {"Si": 1.24}, "shortest_distance_to_its_periodic_images_ang": 7.27}, "parts_of_the_energy_eV": {"straining_the_slab": 0.28, "straining_the_adsorbate": 0.19, "joining_the_two_in_those_shapes": -1.65}, "rVV10's_term_within_the_whole_eV": -0.42, "bader_charges_e": {"net_on_the_adsorbate's_atoms": -0.05, "at_its_closest_bonds_before_and_after": {"adsorbate O (which had bonds to 1 C and 1 Si)": [-1.42, -1.4], "surface Ti": [1.23, 1.36]}}, "dipole_of_the_free_adsorbate_debye": 0.98, "work_function_clean_and_covered_eV": [3.84, 3.17], "d_band_centre_of_the_clean_site_from_the_fermi_level_eV": {"Ti": 0.97}, "other_relaxed_structures": [{"binding": "1 of its C is bonded to 1 Ti of the surface.", "closest_bonds": ["adsorbate C (which had bonds to 3 H and 1 O) to surface Ti, 2.76 Å"], "energy_from_the_same_zero_eV": -0.81}], "structure": {"about": "In Å, from the slab's nearest atom, with z along the outward normal.", "cell_ang": [[12.547, 0.0, 0.0], [-1.763, 12.492, 0.0], [0.0, 0.0, 27.0]], "adsorbate": ["Si 0.94 0.04 3.44", "C 2.49 0.99 3.04", "H 3.06 1.09 3.97", "H 2.27 1.99 2.67", "H 3.12 0.48 2.31", "C 0.15 0.85 4.91", "H -0.72 0.31 5.30", "H 0.89 0.91 5.72", "H -0.16 1.88 4.69", "C 1.29 -1.75 3.74", "H 1.98 -1.87 4.58", "H 1.74 -2.21 2.86", "H 0.38 -2.32 3.97", "C -1.58 -0.01 2.59", "O -0.20 0.12 2.15", "H -1.68 -0.88 3.25", "H -2.21 -0.14 1.72", "H -1.88 0.90 3.11"], "nearest_atoms_of_the_slab": ["Ti 0.00 0.00 0.00", "Si 2.69 -0.54 -0.25", "Si -1.99 1.49 -0.56", "Si -1.99 -2.19 -0.24", "Si 1.52 2.21 -0.21", "Ti 4.42 1.57 -0.26", "Si 0.62 -2.50 -0.21", "Ti -4.73 -1.63 -0.15", "Ti 3.33 -3.06 -0.18", "Si 5.19 -1.04 -0.15", "Si -1.25 3.45 0.60", "Si 3.48 3.98 -0.19", "Si -5.20 0.93 -0.17", "Si -0.48 1.28 -2.35"]}}, "as_the_other_functionals_relaxed_it": {"rev-vdW-DF2": {"lattice_longer_by_percent": 0.6, "bond_from_its_O_to_Ti_ang": 2.17}}, "orbital_levels_from_the_vacuum_eV": {"about": "An empty level within 1.2 eV of the vacuum is left out.", "r²SCAN+rVV10": {"free_adsorbate": {"highest_filled": -6.44}}}, "runs_below": "They are those on the slab with its adsorbate, and any that ran out of memory. The references' had like inputs, and are left out with their warnings. The first steps were stopped after six on purpose, which the DFT code can call a failure.", "run_times": ["relaxations with a learned potential, and not DFT (114 atoms): 38 s on one shared H100.", "search for poses with the learned potential PET-MAD-S 1.6.0 and D3 (114 atoms): 1,716 s on 16 vCPUs (AMD EPYC).", "r²SCAN+rVV10 first steps from several poses in the DFT code, 4 runs (114 atoms): 378 to 2,074 s each on 8 vCPUs (AMD EPYC, Intel Xeon).", "r²SCAN+rVV10 relaxation, 5 runs (114 atoms): 860 to 1,886 s each on 8 vCPUs (AMD EPYC, Intel Xeon).", "r²SCAN+rVV10 single point, 6 runs (114 atoms): 237 to 1,180 s each on 16 vCPUs (AMD EPYC, Intel Xeon).", "rev-vdW-DF2 relaxation, 2 runs (114 atoms): 427 to 1,535 s each on 8 vCPUs (AMD EPYC, Intel Xeon).", "rev-vdW-DF2 single point, 2 runs (114 atoms): 150 to 152 s each on 16 vCPUs (Intel Xeon).", "vdW-DF2 relaxation, 2 runs (114 atoms): 1,089 to 5,775 s each on 8 vCPUs (AMD EPYC, Intel Xeon).", "vdW-DF2 single point, 2 runs (114 atoms): 69 to 286 s each on 16 vCPUs (AMD EPYC, Intel Xeon).", "optB88-vdW relaxation, 2 runs (114 atoms): 1,552 to 2,351 s each on 8 vCPUs (Intel Xeon).", "optB88-vdW single point, 2 runs (114 atoms): 68 to 133 s each on 16 vCPUs (AMD EPYC, Intel Xeon)."]}